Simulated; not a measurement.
{"formula": "BaPd2Ag", "space_group": "R-3m", "property": "plasma frequency and Fermi velocity", "method": {"name": "r²SCAN", "program": "The DFT code and BoltzTraP2 26.3.1", "known_error": "In our tests on 28 metals, its plasma frequencies missed the measured ones by 13% in the median and were mostly too high, most of all in the magnets Fe and FeSn, at 1.7 and 2.6 times the measured."}, "notes": ["BoltzTraP2 interpolated the bands from 208 irreducible k-points. The sums over the Fermi surface are at 300 K, without spin–orbit coupling. The plasma frequency is Drude's, unscreened. All electrons are taken to have one mean free path λ, which isn't calculated. Correlations that make electrons heavier are left out."], "values": {"plasma_frequency_eV": 5.14, "rms_fermi_velocity_1e5_m_per_s": 8.85, "resistivity_times_mean_free_path_1e-16_ohm_m2": 16.5, "lowest_plasma_frequency_eV": 2.63, "highest_plasma_frequency_eV": 6.02, "resistivity_times_mean_free_path_along_best_axis_1e-16_ohm_m2": 12.2, "resistivity_times_mean_free_path_along_worst_axis_1e-16_ohm_m2": 56.3}, "structure": {"cell": {"a": 4.671, "c": 15.827}, "sites": [["Ba", "3a", 0, 0, 0], ["Pd", "6c", 0, 0, 0.1892], ["Ag", "3b", 0, 0, 0.5]], "relaxed_in": "r²SCAN", "starting_structure": "a calculated one from the Alexandria database"}, "ground_state": {"method": "r²SCAN", "program": "dft", "energy_above_hull_meV_per_atom": 87, "magnetic_order": "none"}, "notes_on_the_results": {"notes": ["The plasma frequency is 6.02 eV in the ab plane and 2.63 along c, with a root mean square of 5.14. On their own k-mesh, these sums have 0.32 states per eV and atom at the Fermi level.", "The resistivity times λ is 12.2 × 10⁻¹⁶ Ω m² in the ab plane and 56.3 along c, with a harmonic mean of 16.5."]}, "run_times": {"this_property": ["r²SCAN single point with band energies, 3 runs (4 atoms, 675 k-points): from 14 s (bands at 80 k-points) to 30 s (bands at 320 k-points) on 4 vCPUs (Intel Xeon), summing to 66 s.", "BoltzTraP2, band interpolation and Boltzmann transport, 2 runs (4 atoms, 2 bands): 8 s (80 irreducible k-points) and 9 s (208 irreducible k-points) on 4 vCPUs (AMD EPYC).", "Together these used 5.5 vCPU-minutes."]}}